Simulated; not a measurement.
{"formula": "MgS", "space_group": "P6_3/m", "property": "band gap", "method": {"name": "HSE06, without phonons or spin–orbit coupling, but for the values that name the coupling", "program": "dft", "known_error": "In our tests on crystals other than halides to which it gave 4 to 6 eV, HSE06 missed 14 measured band gaps by 0.4 eV on average, nearly always too narrow, and 28 edges of absorption by as much, either way."}, "notes": ["HSE06's band edges were sought on its k-mesh, at points where the ground state's bands lie at or near their edges, and where its own levels pointed to a narrower gap. So a place that symmetry doesn't fix is usually taken from those bands, and is only rough.", "Coordinates of k are in the reciprocal axes of the conventional cell."], "structure": {"cell": {"a": 9.57, "c": 4.105}, "sites": [["Mg", "6h", 0.0703, 0.4141, 0.25], ["S", "6h", 0.0883, 0.6832, 0.25]], "relaxed_in": "r²SCAN+rVV10", "starting_structure": "a calculated one from the Alexandria database"}, "values": {"band_gap_eV": 4.67, "gap_type": "indirect, but nearly direct", "valence_top_at": "near k = (0.22, 0.22, 0)", "conduction_bottom_at": "Γ", "least_direct_gap_eV": 4.69, "least_direct_gap_at": "Γ", "band_gap_with_spin_orbit_eV": 4.67}, "ground_state": {"method": "r²SCAN+rVV10", "program": "dft", "energy_above_hull_meV_per_atom": 151, "band_gap_eV": 4.08, "magnetic_order": "none"}, "notes_on_the_results": {"notes": ["At their nearest, the two edges' k-points lie 0.29 Å⁻¹ apart.", "Spin–orbit coupling doesn't change the gap in r²SCAN on this structure, and so is taken not to change HSE06's.", "The remaining notes are on the crystal's structure and ground state.", "The crystal lies 151 meV per atom above another structure of this formula, a measured one (COD 9008672) in space group Fm-3m."]}, "run_times": {"this_property": ["HSE06 single point with band energies (12 atoms, 20 k-points, bands at 6 k-points): 17 s on 16 vCPUs (AMD EPYC).", "r²SCAN single point, 2 runs (12 atoms): 8 s (54 k-points) and 8 s (144 k-points) on 4 vCPUs (AMD EPYC).", "r²SCAN single point with band energies (12 atoms, 54 k-points, bands at 58 k-points): 9 s on 16 vCPUs (AMD EPYC).", "r²SCAN single point with band energies (12 atoms, 54 k-points, bands at 26 k-points): 10 s on 4 vCPUs (AMD EPYC).", "r²SCAN+SOC single point with band energies (12 atoms, 54 k-points, with a search for the band edges over many further k-points): 8 s on 16 vCPUs (AMD EPYC).", "Together these used 11 vCPU-minutes.", "Of these, the runs added for a study of the band edges with spin–orbit coupling (methods run: r²SCAN, r²SCAN+SOC) used 6.3 vCPU-minutes.", "A calculation may also rest on runs that weren't added for it."]}}